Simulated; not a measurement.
{"formula": "Sr2MnO3F", "space_group": "P4/nmm", "property": "electronic permittivity and Born charges", "method": {"name": "HSE06 perturbation theory, with the ions held, on the structure from r²SCAN+U (U = 1.7 eV on Mn), in its magnetic order and averaged over that order's domains", "program": "dft", "known_error": "In our tests of HSE06 on 15 magnetic insulators, beside four in which it gave no value or didn't finish, the electronic permittivity was typically 6% from the measured one, and no crystal's mean error was much over 10%, except in two compounds of Eu, whose values were 20 and 51% too high."}, "notes": ["The indices and the reflectance, at normal incidence, hold well below the gap and above the vibrations, and the polarisability is by Clausius and Mossotti's relation. A single permittivity is a mean over directions, and the single index and the reflectance follow from the mean electronic permittivity. The principal indices are listed lowest first, and the birefringence is their spread.", "Tensors have x along a and y in the plane of a and b, and a Born tensor is that of the atom at its site's listed position, with a row for each direction of the field. An element's sites are numbered in the structure's order.", "The structure's stability wasn't tested in HSE06.", "The remaining notes are on the crystal's structure and ground state.", "In our tests on oxides, the gap in r²SCAN with a U missed measured ones by 0.5 eV on average, and was about as often too wide as too narrow.", "r²SCAN+U can choose the wrong magnetic order, or give one to a crystal that really has none."], "caution": "Some of these results are doubtful; see the notes after them.", "structure": {"origin_choice": 2, "cell": {"a": 3.779, "c": 13.513}, "sites": [["Sr", "2c", 0.25, 0.25, 0.0989], ["Sr", "2c", 0.25, 0.25, 0.3783], ["Mn", "2c", 0.25, 0.25, 0.7662], ["O", "2c", 0.25, 0.25, 0.9172], ["O", "4f", 0.75, 0.25, 0.2558], ["F", "2c", 0.25, 0.25, 0.5632]], "relaxed_in": "r²SCAN+U (U = 1.7 eV on Mn)", "starting_structure": "a calculated one from the Open Quantum Materials Database"}, "values": {"electronic_permittivity": 3.65, "refractive_index": 1.91, "principal_refractive_indices": [1.795, 1.965, 1.965], "birefringence": 0.17, "reflectance_below_the_gap": 0.098, "electronic_polarisability_Å3_per_formula_unit": 10.8, "electronic_permittivity_tensor": [[3.86, 0, 0], [0, 3.86, 0], [0, 0, 3.22]], "born_charges_e": [{"site": "Sr1", "mean": 2.34, "tensor": [[2.42, 0, 0], [0, 2.42, 0], [0, 0, 2.18]]}, {"site": "Sr2", "mean": 2.55, "tensor": [[2.29, 0, 0], [0, 2.29, 0], [0, 0, 3.08]]}, {"site": "Mn", "mean": 3.52, "tensor": [[4.32, 0, 0], [0, 4.32, 0], [0, 0, 1.93]]}, {"site": "O1", "mean": -2.16, "tensor": [[-2.03, 0, 0], [0, -2.03, 0], [0, 0, -2.42]]}, {"site": "O2", "mean": -2.41, "tensor": [[-1.69, 0, 0], [0, -4.12, 0], [0, 0, -1.42]]}, {"site": "F", "mean": -1.44, "tensor": [[-1.19, 0, 0], [0, -1.19, 0], [0, 0, -1.94]]}]}, "ground_state": {"method": "r²SCAN+U", "program": "dft", "energy_above_hull_meV_per_atom": 27, "magnetic_order": "antiferromagnetic", "kind_of_order_is_decided_in_this_method": false}, "notes_on_the_results": {"notes": ["Where the gap without exact exchange is narrow or closed, as it is here, HSE06's electronic permittivity can be far off."]}, "run_times": {"this_property": ["HSE06 single point (28 atoms, 32 k-points, spin-polarised): 12 min on 16 vCPUs (Intel Xeon).", "HSE06 DFPT permittivity and Born charges with their ground state (28 atoms, 32 k-points, further k-points of its own for the field's response, spin-polarised): 22 min on 32 vCPUs (Intel Xeon).", "Together these used 15 vCPU-hours."]}}